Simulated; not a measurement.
{"formula": "Sr7Sn(BO3)6", "space_group": "R-3", "property": "Seebeck coefficient against doping and temperature", "of": {"carriers": "electrons"}, "method": {"name": "Boltzmann equation at a constant relaxation time, on HSE06's bands with spin–orbit coupling, as our own script fitted them to its levels and r²SCAN's", "program": "The DFT code and BoltzTraP2 26.3.1", "known_error": "In our only tests with gaps over 1 eV in r²SCAN, on three oxides and TiCoSb, whose gaps reach 2.2 eV, it fell short of all 14 measured coefficients, typically by a third."}, "notes": ["BoltzTraP2 interpolated the bands from 82 k-points that symmetry leaves distinct, and misses further points near the edges by about 3 meV.", "Each mass is that of one parabolic band with as many electrons and the same conductivity or Seebeck coefficient.", "The values without an axis are for grains of all orientations side by side.", "While one sign of carrier conducts, the coefficient depends on how the relaxation time changes with energy, and not on its length. The second set of values has scattering in proportion to the density of states, which in doped crystals missed measurements by more, nearly always falling short, and sometimes had the wrong sign.", "The highest power factor is sought among the dopings of 10¹⁷ to 10²¹ per cm³ that give the coefficient the carriers' own sign, and leave the Fermi level within 0.5 eV of the gap.", "Doping only moves the Fermi level in the static crystal's bands, which is crude at 10²¹ per cm³. Phonon drag and polarons are left out, and whether the crystal can be so doped or so heated isn't calculated.", "The remaining notes are on the crystal's structure and ground state.", "The gap in r²SCAN is typically 20 to 30% too narrow, by our tests."], "structure": {"cell": {"a": 12.474, "c": 9.245}, "sites": [["Sr", "3a", 0, 0, 0], ["Sr", "18f", 0.0349, 0.4643, 0.3068], ["Sn", "3b", 0, 0, 0.5], ["B", "18f", 0.0561, 0.1953, 0.2453], ["O", "18f", 0.0047, 0.2609, 0.191], ["O", "18f", 0.0294, 0.1559, 0.3903], ["O", "18f", 0.0363, 0.8644, 0.1684]], "relaxed_in": "r²SCAN", "starting_structure": "a calculated one from the Materials Cloud three-dimensional crystals database, as copied in the data set Massive Atomic Diversity"}, "values": {"net_doping_per_cm3": [1e+18, 1e+19, 1e+20, 1e+21], "seebeck_coefficient_microvolt_per_K": {"300 K": [-430, -237, -83, -16], "600 K": [-521, -324, -145, -29], "900 K": [-574, -376, -188, -39]}, "seebeck_coefficient_with_scattering_by_density_of_states_microvolt_per_K": {"300 K": [-378, -190, -51, 10], "600 K": [-467, -272, -98, 17], "900 K": [-517, -320, -134, 15]}, "seebeck_coefficient_by_axis_microvolt_per_K": {"a": {"300 K": [-430, -237, -83, -18], "600 K": [-522, -325, -146, -33], "900 K": [-575, -378, -190, -44]}, "c": {"300 K": [-429, -236, -81, -12], "600 K": [-519, -323, -143, -19], "900 K": [-570, -373, -184, -26]}}, "conductivity_over_relaxation_time_1e18_per_ohm_m_s": {"300 K": [0.045, 0.44, 4.1, 26], "600 K": [0.042, 0.41, 3.9, 24], "900 K": [0.038, 0.38, 3.6, 22]}, "conductivity_over_relaxation_time_by_axis_1e18_per_ohm_m_s": {"a": {"300 K": [0.044, 0.44, 4.1, 27], "600 K": [0.041, 0.41, 3.9, 25], "900 K": [0.038, 0.38, 3.6, 23]}, "c": {"300 K": [0.045, 0.45, 4.2, 24], "600 K": [0.042, 0.42, 3.9, 22], "900 K": [0.038, 0.38, 3.6, 20]}}, "fermi_level_above_the_conduction_band_bottom_eV": {"300 K": [-0.06, 0.0, 0.12, 0.46], "600 K": [-0.19, -0.06, 0.1, 0.45], "900 K": [-0.33, -0.15, 0.06, 0.43]}, "conductivity_mass_in_electron_masses": {"300 K": [0.63, 0.64, 0.68, 1.1], "600 K": [0.68, 0.68, 0.72, 1.2], "900 K": [0.74, 0.74, 0.78, 1.3]}, "seebeck_mass_in_electron_masses": {"300 K": [0.61, 0.61, 0.62, 0.54], "600 K": [0.62, 0.62, 0.63, 0.48], "900 K": [0.62, 0.62, 0.62, 0.43]}, "highest_power_factor_over_relaxation_time_1e10_W_per_m_K2_s": {"300 K": 3.1, "600 K": 8.2, "900 K": 13}, "doping_at_that_power_factor_per_cm3": {"300 K": 4e+19, "600 K": 1e+20, "900 K": 2e+20}, "seebeck_coefficient_at_that_power_factor_microvolt_per_K": {"300 K": -138, "600 K": -142, "900 K": -157}, "gap_of_these_bands_eV": 5.69}, "ground_state": {"method": "r²SCAN", "program": "dft", "energy_above_hull_meV_per_atom": 0, "magnetic_order": "none"}, "notes_on_the_results": {"notes": ["The bands are r²SCAN's, corrected by a fit to HSE06's own levels at 36 k-points. Near the edges the fit misses a point that is left out of it by about 2 meV, on average.", "The bands have a gap of 5.69 eV, against a gap of 4.58 eV in r²SCAN with spin–orbit coupling.", "Within 0.3 eV of their bottom, the conduction bands have minima at Γ (one valley)."]}, "run_times": {"this_property": ["r²SCAN+SOC single point with band energies, 7 runs (32 atoms, 3×3×3 k-mesh): from 12 s (bands at 3 k-points) to 47 s (bands at 42 k-points) on 16 vCPUs (AMD EPYC), summing to 3.1 min.", "Gaussian-process model of a hybrid's correction to the bands, 3 runs: 2 s each on 4 vCPUs (AMD EPYC), summing to 6 s.", "HSE06+SOC single point with band energies, 5 runs (32 atoms, 3×3×3 k-mesh, bands at 6 k-points, light settings): 4.2 to 5.2 min each on 16 vCPUs (AMD EPYC), summing to 22 min.", "BoltzTraP2, band interpolation and Boltzmann transport (32 atoms, 19 bands, 82 irreducible k-points): 6 s on 4 vCPUs (AMD EPYC).", "BoltzTraP2, band interpolation and search for valleys (32 atoms, 19 bands, 82 irreducible k-points): 3 s on 4 vCPUs (AMD EPYC).", "Together these used 6.8 vCPU-hours."]}}